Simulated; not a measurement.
{"formula": "ScAgGa6", "space_group": "Cmmm", "property": "plasma frequency and Fermi velocity", "method": {"name": "r²SCAN", "program": "The DFT code and BoltzTraP2 26.3.1", "known_error": "In our tests on 28 metals, its plasma frequencies missed the measured ones by 13% in the median and were mostly too high, most of all in the magnets Fe and FeSn, at 1.7 and 2.6 times the measured."}, "notes": ["BoltzTraP2 interpolated the bands from 1668 irreducible k-points. The sums over the Fermi surface are at 300 K, without spin–orbit coupling. The plasma frequency is Drude's, unscreened. All electrons are taken to have one mean free path λ, which isn't calculated. Correlations that make electrons heavier are left out."], "values": {"plasma_frequency_eV": 6.19, "rms_fermi_velocity_1e5_m_per_s": 8.4, "resistivity_times_mean_free_path_1e-16_ohm_m2": 11.8, "lowest_plasma_frequency_eV": 5.47, "highest_plasma_frequency_eV": 6.71, "resistivity_times_mean_free_path_along_best_axis_1e-16_ohm_m2": 10.5, "resistivity_times_mean_free_path_along_worst_axis_1e-16_ohm_m2": 14.1}, "structure": {"cell": {"a": 6.495, "b": 9.793, "c": 4.477}, "sites": [["Sc", "2a", 0, 0, 0], ["Ag", "2b", 0.5, 0, 0], ["Ga", "4e", 0.25, 0.25, 0], ["Ga", "4h", 0.2943, 0, 0.5], ["Ga", "4j", 0, 0.201, 0.5]], "relaxed_in": "r²SCAN", "starting_structure": "a calculated one from the Alexandria database"}, "ground_state": {"method": "r²SCAN", "program": "dft", "energy_above_hull_meV_per_atom": 127, "magnetic_order": "none"}, "notes_on_the_results": {"notes": ["The plasma frequency is 6.71 eV along b, 6.33 along c and 5.47 along a, with a root mean square of 6.19. On their own k-mesh, these sums have 0.37 states per eV and atom at the Fermi level.", "The resistivity times λ is 10.5 × 10⁻¹⁶ Ω m² along c, 11.2 along b and 14.1 along a, with a harmonic mean of 11.8."]}, "run_times": {"this_property": ["r²SCAN single point with band energies (8 atoms, 288 k-points, bands at 105 k-points): 15 s on 4 vCPUs (AMD EPYC).", "r²SCAN single point with band energies, 6 runs (8 atoms, 288 k-points): from 9 s (bands at 257 k-points) to 40 s (bands at 1,668 k-points) on 16 vCPUs, summing to 92 s.", "BoltzTraP2, band interpolation and Boltzmann transport, 4 runs (8 atoms, 5 bands): from 11 s (257 irreducible k-points) to 20 s (1,668 irreducible k-points) on 4 vCPUs (AMD EPYC), summing to 58 s.", "Together these used 29 vCPU-minutes."]}}